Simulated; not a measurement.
{"formula": "ZnNiSnO4", "space_group": "Imma", "property": "refractive index and optical absorption", "method": {"name": "r²SCAN+U by independent particles, moved to HSE06's gap, without excitons, local fields, phonons or spin–orbit coupling", "program": "dft", "known_error": "We have no test on magnets, and in our tests on 54 other crystals with direct gaps over 1.2 eV, it missed the refractive index measured below the gap by 3% on average."}, "notes": ["In a magnet one shift for all transitions is crude, and those within an ion's own shell, which colour many such crystals, are missing.", "The onsets share the error of HSE06's gap. In our tests on 44 magnetic insulators of 3d metals, HSE06 missed the measured gap, mostly an edge of absorption, by 0.7 eV on average, and was usually too wide.", "The remaining notes are on the crystal's structure and ground state.", "In our tests on oxides of divalent Mn or Ni, the gap in r²SCAN with a U was mostly too narrow, by up to 1.8 eV.", "r²SCAN+U can choose the wrong magnetic order, or give one to a crystal that really has none."], "values": {"refractive_index_at_long_wavelengths": 1.96, "electronic_permittivity": 3.84, "refractive_index_at_589_nm": 2.0, "refractive_index_at_589_nm_by_polarisation": {"along a": 1.98, "along b": 2.02, "along c": 2.01}, "birefringence_at_long_wavelengths": 0.038, "birefringence_at_589_nm": 0.038, "abbe_number": null, "onset_of_direct_absorption_at_1_per_μm_eV": 3.86, "onset_above_band_gap_eV": 1.25, "onset_of_direct_absorption_at_10_per_μm_eV": 4.56, "direct_absorption_at_589_nm_per_μm": 0, "efficiency_of_an_ideal_solar_cell_0.5_μm_thick_by_direct_absorption_percent": 0.8}, "structure": {"cell": {"a": 5.98, "b": 6.229, "c": 8.556}, "sites": [["Zn", "4e", 0, 0.25, 0.6385], ["Ni", "4c", 0.25, 0.25, 0.25], ["Sn", "4a", 0, 0, 0], ["O", "8h", 0, 0.0183, 0.2373], ["O", "8i", 0.2336, 0.25, 0.0042]], "relaxed_in": "r²SCAN+U (U = 2.4 eV on Ni)", "starting_structure": "a calculated one from the Alexandria database"}, "ground_state": {"method": "r²SCAN+U", "program": "dft", "energy_above_hull_meV_per_atom": 7, "magnetic_order": "antiferromagnetic"}, "notes_on_the_results": {"notes": ["Every transition is moved up by 1.05 eV, which makes the least direct gap 2.61 eV, as in HSE06. That is also its band gap.", "The transition across r²SCAN+U's least direct gap is forbidden or nearly so: its Kane energy 2|p|²/m is under 0.01 eV. The first transition at that point whose mean Kane energy is 1 eV or more lies 1.23 eV higher.", "Direct absorption that is under 1 per μm, but can still matter in a thick piece, begins at the least direct gap of 2.61 eV.", "Some polarisation reaches 1 per μm at 3.82 eV, and at 4.07 eV all of them do, a spread of 0.25 eV. By axis, it is first reached at 3.82 eV along a, 3.97 eV along b and 4.07 eV along c.", "Up to 10 eV, the mean ε₂, smoothed, has peaks of 2.2 at 5.9 eV and 3.2 at 8.0 eV.", "The mean index rises by 0.0352 from 656 to 486 nm, for an Abbe number of 28.6, which doesn't count, since the crystal absorbs at or near those wavelengths.", "Sunlight (AM1.5G) offers 4.9 mA/cm² above the band gap of 2.61 eV, of which a film 500 nm thick on a mirror, with no reflection at its front, absorbs 0.4. With only the radiative loss of a perfect absorber with that gap, a film's efficiency would be 0.8%.", "The remaining notes are on the crystal's structure and ground state.", "The crystal lies 7 meV per atom above another structure of this formula, one built by analogy with a form of ZnNiGeO₄, in space group P4_122."]}, "run_times": {"this_property": ["HSE06 single point with band energies (28 atoms, 24 k-points, bands at 2 k-points, spin-polarised): 65 s on 16 vCPUs (AMD EPYC).", "r²SCAN+U single point with independent-particle optics, 2 runs (28 atoms, 144 k-points, spin-polarised): 77 s (1 k-point for the optics, 58 empty bands) and 20 min (94 empty bands) on 16 vCPUs (AMD EPYC).", "Together these used 5.9 vCPU-hours."]}}